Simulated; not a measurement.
{"formula": "Mn2CrAl", "space_group": "Fm-3m", "property": "Bader charges", "method": {"name": "r²SCAN, with Bader's analysis of the density", "program": "our DFT code", "known_error": "In our tests on over 100 crystals, our DFT code's and VASP's mean charges of an element differed by 0.01 e in the median, and by about 0.3 e at most, in perchlorates, where our DFT code's match a calculation with all the electrons."}, "notes": ["A Bader charge is not an oxidation state: in a salt it's usually smaller, and in an alloy it also counts how the atoms share the space.", "Our own script averages the atoms' charges, and gives any maximum of the density on a bond between two like atoms of a non-metal or metalloid to those atoms.", "Electrons between the atoms, as in an electride, count as an atom's unless the density has a maximum there.", "The remaining notes are on the crystal's structure and ground state.", "r²SCAN can give a metal moments that are too large, or that the real one lacks, and can choose the wrong order.", "r²SCAN's large moments on Mn made several metals' volumes over 5% too large in our tests."], "structure": {"cell": {"a": 6.139}, "sites": [["Mn", "8c", 0.25, 0.25, 0.25], ["Cr", "4a", 0, 0, 0], ["Al", "4b", 0.5, 0.5, 0.5]], "relaxed_in": "r²SCAN", "starting_structure": "a calculated one from the Materials Project"}, "values": {"mean_charges_e": {"Mn": -0.18, "Cr": 0.11, "Al": 0.25}, "mean_basin_volumes_Å3": {"Mn": 15.1, "Cr": 14.1, "Al": 13.6}}, "ground_state": {"method": "r²SCAN", "program": "our DFT code", "energy_above_hull_meV_per_atom": 0, "magnetic_order": "ferrimagnetic"}, "run_times": {"this_property": ["Our DFT code, r²SCAN single point with Bader charges (4 atoms, 15×15×15 k-mesh, spin-polarised): 42 s on 4 vCPUs (Intel Xeon)."]}}